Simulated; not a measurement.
{"material": "amorphous SiO₂/largely crystalline HfO₂ with an oxide layer of 75% Tl and 25% La", "family": "dipole layers between amorphous silica and largely crystalline hafnia", "design": {"dopant": "Tl", "codopant": "La", "share": 25}, "added_cations_1e14_per_cm2": {"La": 1.81, "Tl": 5.44}, "method": "Learned potentials made this structure. NEP89 quenched the two films, and PET-MAD relaxed them, and then, with every mass set to 25 u, melted the middle of the stack at 5000 K, held it at 3200 K for 4.5 ps, cooled it to 1400 K in 9 ps and then to 100 K, and relaxed it. r²SCAN at 500 eV (PAW, Γ point, dipole correction) then relaxed it for up to 12 steps, towards 0.12 eV/Å. Atoms tagged 0 stayed where the potentials put them, and those tagged 2 moved as one body. The undoped stacks' and crystalline oxides' values were calculated beforehand in the DFT code, with the same PAW files. A threshold shift is the vacuum step of a blank, which is the same stack with a layer of HfO₂, less this stack's.", "check_against_measurements": "This method missed its check: for six elements, differences between mean shifts were 0.32 V off, where 0.25 was allowed and predicting no change gives 0.44. That supports a large change's direction, and not its size. The other quantities are unchecked. No measured shift was compared for Tl.", "limits": "There is no silicon channel, gate metal or fixed charge, and the layer was put at the interface by hand. The potentials have no explicit long-range electrostatics. PET-MAD's energies favour large dipoles more than r²SCAN's do, so it probably exaggerates differences between layers. The slab's free faces can set its gap. The melt's height is fixed by an assumed volume for each oxide, which the added thickness mostly repeats.", "note": "This is one small glass. Its step scatters from glass to glass by 0.6 to 1.2 V, depending on the layer, so only the mean of many is a prediction. A state's shares are as the DFT code divides it among the atoms, and another division would give other shares.", "zero_of_the_shifts": "The blank only adds HfO₂ to HfO₂, which should shift nothing, yet its vacuum step lies 0.26 ± 0.05 V from that of the stack with no layer, for an unknown cause. So the zero of these shifts is unsure by about that much, and those from the blank were mostly more negative than the measured ones.", "threshold_shift_of_all_cells_V": {"mean": -1.09, "standard_error": 0.087, "cells": 125, "mean_from_the_stack_with_no_layer": -0.82}, "r2SCAN": {"vacuum_step_hafnia_less_silica_eV": -0.154, "slab_gap_eV": 3.573, "highest_filled_state_shares": {"Si": 0.0, "O": 0.73, "Hf": 0.04, "Tl": 0.22, "La": 0.0}, "lowest_empty_state_shares": {"Si": 0.01, "O": 0.38, "Hf": 0.11, "Tl": 0.46, "La": 0.04}, "threshold_shift_V": -1.679, "largest_force_left_eV_per_angstrom": 0.129, "dopants": {"La": {"effective_coordination_number": 5.16, "oxygen_bond_angstrom": 2.441, "share_of_its_oxygens_on_Si": 0.25, "share_of_its_oxygens_on_Hf": 0.83}, "Tl": {"effective_coordination_number": 5.2, "oxygen_bond_angstrom": 2.795, "share_of_its_oxygens_on_Si": 0.45, "share_of_its_oxygens_on_Hf": 0.7}}, "Si_O_Si_bridges": 43, "oxygens_on_one_Si": 11, "O_O_bonds": 0}, "structure_from_the_learned_potentials": {"cell_angstrom": [10.5, 10.5, 29.0], "elements": "Si O O O O Si O Si O O O O O O O O Si O O O O Si Si O Si Si Si Si O O O O O O O O O Si O O O Si Si O O O Si O Si Si Si Si O O Si O O O O O O O Si Si O O Si Si O Si O O Hf O O O Hf O O Hf O Hf Hf Hf O O O Hf Hf Hf O O O O O O O O O O O Hf O Hf Hf O O O Hf Hf O Hf O Hf O O O O O Hf Hf O O O O O Hf O O O O Hf Hf O Hf O O O O O O O Hf Hf O O O Tl Tl Tl O La Tl O Tl Tl O La", "tags": "11111001100110100000000001110111011111111100100110011011011010110000000121211111112121121212121212212222112111111121222221222111221221112222122211111111111111", "positions_angstrom": [[1.59, 0.111, 11.44], [1.404, 3.462, 15.928], [8.224, 9.844, 12.855], [2.844, 9.993, 12.358], [4.215, 10.497, 10.381], [8.188, 0.898, 6.727], [1.486, 5.811, 5.078], [4.469, 10.066, 11.941], [0.076, 5.275, 11.913], [5.612, 6.841, 7.074], [10.018, 4.666, 8.337], [8.495, 3.569, 9.911], [1.774, 1.712, 11.554], [2.063, 1.444, 7.698], [8.819, 9.196, 10.282], [3.98, 1.221, 5.749], [5.26, 0.381, 6.32], [0.76, 6.857, 7.393], [5.217, 0.581, 7.92], [10.128, 4.132, 5.831], [8.543, 2.496, 7.053], [6.962, 6.324, 7.873], [1.515, 7.2, 5.987], [6.756, 0.891, 5.915], [4.861, 9.972, 9.029], [1.57, 5.55, 11.334], [8.848, 2.052, 10.451], [6.086, 2.225, 11.803], [9.312, 0.175, 5.752], [2.478, 4.222, 11.65], [7.988, 5.62, 11.559], [2.24, 6.842, 11.969], [3.102, 7.544, 6.201], [0.246, 9.921, 12.009], [6.116, 3.781, 10.987], [4.343, 2.457, 11.758], [6.26, 9.352, 9.591], [2.822, 2.75, 12.232], [1.665, 10.347, 9.832], [10.106, 1.446, 9.382], [6.654, 5.508, 9.245], [1.86, 5.026, 16.023], [1.259, 4.335, 5.791], [4.125, 8.691, 8.335], [1.565, 5.653, 9.683], [7.865, 5.227, 7.007], [2.407, 1.551, 6.068], [9.547, 7.646, 12.296], [9.278, 6.062, 12.492], [0.943, 5.465, 8.214], [9.067, 4.085, 7.086], [7.764, 9.163, 9.057], [2.6, 2.596, 13.824], [0.387, 9.993, 7.617], [9.284, 9.176, 11.846], [5.593, 0.614, 12.53], [1.448, 0.438, 5.372], [7.24, 1.506, 10.703], [7.034, 8.169, 15.13], [7.754, 7.709, 8.306], [9.401, 2.062, 11.961], [8.077, 10.421, 8.072], [7.375, 4.618, 10.433], [1.537, 2.113, 14.98], [0.643, 8.482, 5.434], [5.111, 9.277, 5.995], [0.287, 9.986, 5.994], [4.492, 8.036, 6.879], [2.027, 2.975, 5.334], [0.948, 0.635, 8.618], [1.867, 4.512, 7.294], [0.078, 1.618, 14.515], [8.546, 9.721, 22.384], [8.869, 7.302, 17.709], [4.665, 9.714, 23.87], [3.437, 2.627, 20.281], [7.377, 0.109, 19.186], [8.646, 3.021, 20.254], [7.326, 9.668, 17.528], [4.48, 8.052, 19.74], [5.938, 7.16, 18.717], [9.638, 7.783, 19.569], [0.711, 0.96, 23.481], [3.266, 9.898, 16.529], [7.431, 0.972, 22.1], [8.597, 6.09, 20.263], [9.004, 4.341, 17.963], [5.962, 0.967, 23.494], [8.632, 1.958, 13.849], [3.303, 6.205, 22.39], [5.812, 9.731, 19.883], [1.856, 9.707, 23.908], [4.771, 4.077, 18.454], [4.665, 6.209, 23.871], [3.475, 6.261, 20.206], [1.857, 6.205, 23.908], [4.019, 0.675, 17.869], [7.11, 6.221, 23.922], [1.86, 2.706, 23.907], [7.104, 5.722, 16.37], [4.715, 4.465, 21.906], [0.713, 7.958, 23.485], [4.711, 0.962, 21.909], [0.712, 4.458, 23.484], [8.97, 5.194, 16.074], [2.542, 5.384, 17.494], [4.668, 2.717, 23.863], [2.785, 5.597, 14.859], [6.496, 9.722, 14.092], [1.564, 7.361, 17.648], [2.201, 0.907, 15.806], [4.47, 0.962, 19.767], [0.579, 6.335, 19.283], [10.031, 4.485, 19.729], [9.958, 0.972, 21.897], [1.94, 8.415, 15.877], [9.962, 7.966, 21.901], [4.715, 7.957, 21.912], [9.915, 9.721, 23.855], [5.962, 4.467, 23.496], [8.548, 6.221, 22.39], [3.353, 8.284, 18.026], [7.433, 7.969, 22.104], [7.111, 2.719, 23.916], [7.108, 9.719, 23.913], [8.756, 9.584, 20.208], [3.054, 4.465, 19.318], [4.628, 9.615, 15.184], [2.184, 0.958, 22.093], [9.916, 6.216, 23.863], [6.287, 1.816, 19.241], [8.546, 2.722, 22.385], [3.301, 9.708, 22.391], [0.503, 8.801, 18.467], [7.045, 7.66, 17.107], [7.538, 0.692, 14.955], [9.96, 4.469, 21.9], [2.189, 7.956, 22.1], [7.433, 4.474, 22.105], [2.185, 4.457, 22.094], [3.355, 9.768, 20.306], [9.919, 2.717, 23.857], [5.964, 7.965, 23.498], [3.301, 2.709, 22.386], [5.072, 8.721, 12.61], [1.204, 3.609, 19.284], [0.484, 5.954, 16.236], [6.195, 5.276, 13.929], [4.166, 3.72, 9.27], [0.866, 0.83, 19.728], [6.877, 2.743, 13.144], [6.735, 4.369, 19.49], [9.788, 9.326, 15.499], [8.679, 3.364, 15.332], [5.148, 2.534, 16.427], [9.154, 1.96, 17.216], [8.949, 5.752, 14.036], [3.117, 7.642, 13.831]]}, "structure_after_r2SCAN": {"cell_angstrom": [10.5, 10.5, 29.0], "elements": "Si O O O O Si O Si O O O O O O O O Si O O O O Si Si O Si Si Si Si O O O O O O O O O Si O O O Si Si O O O Si O Si Si Si Si O O Si O O O O O O O Si Si O O Si Si O Si O O Hf O O O Hf O O Hf O Hf Hf Hf O O O Hf Hf Hf O O O O O O O O O O O Hf O Hf Hf O O O Hf Hf O Hf O Hf O O O O O Hf Hf O O O O O Hf O O O O Hf Hf O Hf O O O O O O O Hf Hf O O O Tl Tl Tl O La Tl O Tl Tl O La", "tags": "11111001100110100000000001110111011111111100100110011011011010110000000121211111112121121212121212212222112111111121222221222111221221112222122211111111111111", "positions_angstrom": [[1.653, 0.094, 11.42], [1.709, 3.436, 15.791], [8.264, 9.295, 12.673], [2.915, 9.986, 12.339], [4.218, 10.518, 10.359], [8.188, 0.898, 6.727], [1.486, 5.811, 5.078], [4.541, 10.081, 11.902], [0.238, 5.052, 11.902], [5.612, 6.841, 7.074], [10.018, 4.666, 8.337], [8.497, 3.538, 9.789], [1.857, 1.696, 11.501], [2.063, 1.444, 7.698], [8.943, 9.221, 10.137], [3.98, 1.221, 5.749], [5.26, 0.381, 6.32], [0.76, 6.857, 7.393], [5.217, 0.581, 7.92], [10.128, 4.132, 5.831], [8.543, 2.496, 7.053], [6.962, 6.324, 7.873], [1.515, 7.2, 5.987], [6.756, 0.891, 5.915], [4.861, 9.972, 9.029], [1.69, 5.456, 11.286], [8.9, 2.05, 10.367], [6.197, 2.203, 11.742], [9.312, 0.175, 5.752], [2.666, 4.165, 11.524], [8.149, 5.539, 11.51], [2.324, 6.766, 11.908], [3.102, 7.544, 6.201], [0.286, 9.923, 11.977], [6.192, 3.764, 10.948], [4.465, 2.364, 11.596], [6.273, 9.356, 9.586], [2.979, 2.693, 12.122], [1.672, 10.322, 9.812], [10.134, 1.463, 9.311], [6.681, 5.524, 9.254], [2.284, 4.965, 15.801], [1.259, 4.335, 5.791], [4.125, 8.691, 8.335], [1.605, 5.629, 9.655], [7.865, 5.227, 7.007], [2.407, 1.551, 6.068], [9.93, 7.473, 11.804], [9.497, 6.013, 12.333], [0.943, 5.465, 8.214], [9.067, 4.085, 7.086], [7.773, 9.164, 9.037], [2.882, 2.5, 13.72], [0.387, 9.993, 7.617], [9.45, 9.004, 11.66], [5.724, 0.592, 12.451], [1.448, 0.438, 5.372], [7.328, 1.475, 10.639], [6.884, 8.086, 15.024], [7.754, 7.709, 8.306], [9.505, 2.102, 11.845], [8.077, 10.421, 8.072], [7.439, 4.603, 10.391], [1.769, 2.085, 14.842], [0.643, 8.482, 5.434], [5.111, 9.277, 5.995], [0.287, 9.986, 5.994], [4.492, 8.036, 6.879], [2.027, 2.975, 5.334], [0.948, 0.635, 8.618], [1.867, 4.512, 7.294], [0.307, 1.706, 14.308], [9.121, 9.762, 22.046], [9.366, 7.254, 17.315], [5.24, 9.755, 23.532], [4.001, 2.656, 19.957], [7.956, 0.165, 18.856], [9.22, 3.029, 19.921], [8.008, 9.66, 17.234], [4.988, 8.104, 19.448], [6.498, 7.173, 18.551], [10.144, 7.816, 19.209], [1.286, 1.0, 23.143], [3.591, 9.98, 16.316], [8.006, 1.013, 21.763], [9.142, 6.132, 19.928], [9.551, 4.381, 17.704], [6.538, 1.008, 23.157], [8.826, 2.132, 13.748], [3.878, 6.246, 22.052], [6.358, 9.784, 19.476], [2.431, 9.748, 23.571], [5.294, 4.147, 18.147], [5.24, 6.249, 23.534], [3.989, 6.319, 19.874], [2.433, 6.245, 23.571], [4.416, 0.803, 17.558], [7.686, 6.261, 23.585], [2.436, 2.746, 23.57], [7.501, 5.712, 16.321], [5.29, 4.505, 21.569], [1.288, 7.998, 23.148], [5.286, 1.003, 21.571], [1.288, 4.498, 23.146], [9.407, 5.361, 15.913], [3.037, 5.356, 17.219], [5.243, 2.757, 23.526], [3.219, 5.414, 14.595], [6.711, 9.691, 13.895], [2.107, 7.343, 17.381], [2.262, 0.838, 15.726], [5.046, 1.016, 19.415], [1.102, 6.372, 18.992], [10.6, 4.519, 19.45], [10.533, 1.012, 21.559], [2.376, 8.389, 15.617], [10.538, 8.007, 21.564], [5.291, 7.998, 21.574], [10.491, 9.762, 23.517], [6.537, 4.508, 23.159], [9.124, 6.261, 22.052], [3.89, 8.315, 17.706], [8.008, 8.009, 21.766], [7.686, 2.759, 23.579], [7.683, 9.759, 23.576], [9.301, 9.612, 19.879], [3.601, 4.485, 19.047], [4.855, 9.897, 14.909], [2.76, 0.998, 21.755], [10.492, 6.256, 23.525], [6.836, 1.854, 18.82], [9.122, 2.762, 22.048], [3.876, 9.749, 22.054], [1.022, 8.814, 18.129], [7.455, 7.69, 16.894], [7.908, 0.62, 14.625], [10.535, 4.51, 21.563], [2.764, 7.996, 21.762], [8.008, 4.515, 21.768], [2.76, 4.497, 21.757], [3.912, 9.825, 19.968], [10.494, 2.758, 23.519], [6.539, 8.005, 23.161], [3.876, 2.75, 22.048], [5.174, 8.7, 12.44], [1.749, 3.626, 18.977], [0.977, 5.97, 15.979], [6.457, 5.455, 13.985], [4.294, 3.696, 9.192], [1.435, 0.885, 19.388], [6.994, 2.736, 13.07], [7.308, 4.459, 19.076], [10.289, 9.498, 15.304], [8.98, 3.534, 15.163], [5.575, 2.618, 16.101], [9.766, 2.082, 17.024], [9.205, 5.986, 13.91], [3.413, 7.532, 13.661]]}, "run_times": ["melt and quench of 2 cells with the learned potential PET-MAD, 64 runs (158 atoms): 2,806 to 4,915 s each on 4 vCPUs (AMD EPYC, Intel Xeon).", "r²SCAN relaxation, 125 runs (158 atoms): 82 to 870 s each on 16 vCPUs (AMD EPYC, Intel Xeon).", "HSE06 single point, 4 runs (158 atoms): 416 to 994 s each on 16 vCPUs (AMD EPYC, Intel Xeon)."]}